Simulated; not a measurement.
{"formula": "Cu2UO2(PO4)2", "space_group": "C2/m", "property": "relaxed structure and formation energy", "method": {"name": "r²SCAN+U (U = 3 eV on Cu)", "program": "dft", "known_error": "On oxides, oxysalts and halides of mono- and divalent Cu in our tests, each left out of the fit of its elements' energies, it missed measured formation enthalpies by 0.02 eV per atom on average."}, "notes": ["A learned potential took the relaxation's first steps, and DFT finished it. No distortion of lower symmetry was looked for, except any that an order of spins or orbitals brings, so the crystal may be unstable against one.", "The values with spin–orbit coupling rest on a further run, with no atom moved and the spins started along c. All the others leave it out. With Pa to Cm we haven't tested the coupling's effect on the formation energy, which can differ much between functionals.", "The hull is built from a list of measured and predicted phases of these elements, in the same method. Most of those were relaxed by a learned potential and then loosely by DFT, which in a few left the potential's cell as it was.", "The energies of the metals with a U, and of O₂, F₂ and Cl₂, each have a shift that is fitted to measured formation enthalpies.", "A label such as O1 counts that element's sites, in the structure's order.", "Our list of phases has no other structure of this formula, so none was compared.", "Uranium has no stable isotope, so this crystal is radioactive.", "Its gap is called direct or indirect in the zone of the magnetic cell, which is twice as large as the crystal's primitive cell and folds its bands.", "In our tests on ten oxides and oxychlorides of divalent Cu, the gap in r²SCAN with a U missed measured ones by 0.4 eV on average, and was from 1.0 too narrow to 0.4 too wide.", "With spin–orbit coupling a gap in r²SCAN+U is usually too narrow, so it needn't be nearer the real one than the gap without.", "r²SCAN+U can choose the wrong magnetic order, or give one to a crystal that really has none."], "caution": "Some of these results are doubtful; see the notes after them.", "values": {"formation_energy_eV_per_atom": -2.338, "energy_above_hull_meV_per_atom": 0, "band_gap_eV": 2.28, "gap_is_direct": false, "least_direct_gap_eV": 2.3, "density_g_per_cm3": 4.99, "volume_Å3_per_atom": 13.02, "magnetic_order": "antiferromagnetic", "kind_of_order_is_decided_in_this_method": true, "net_moment_μB_per_formula_unit": 0.0, "formation_energy_with_spin_orbit_eV_per_atom": -2.347, "band_gap_with_spin_orbit_eV": 2.16, "dimensions_of_bonding": 3, "is_polar": false, "nearest_neighbours_Å": {"P–O": 1.51, "U–O": 1.81, "Cu–O": 1.97}, "neighbours": {"Cu": "6 O (4 at 1.97 and 2 at 2.53 Å)", "U": "6 O (2 at 1.81 and 4 at 2.26 Å, the nearest two 180° apart) [UO₆ octahedron, uneven bonds]", "P": "4 O (2 at 1.51 and 2 at 1.56 Å)", "O1": "1 U at 1.81 Å and 2 Cu at 2.53 Å", "O2 and O3": "1 P at 1.56 Å and 2 Cu at 1.97 Å", "O4": "1 P at 1.51 Å and 1 U at 2.26 Å"}, "shortest_distances_of_other_pairs_Å": {"Cu–Cu": 2.88, "Cu–U": 3.92}, "lowest_mixture_of_other_formulas": [{"formula": "Cu3(PO4)2", "space_group": "P-1", "share_of_atoms": 0.578, "formation_energy_eV_per_atom": -1.772, "structure_is_from": "the Materials Project"}, {"formula": "U2O3(PO4)2", "space_group": "I4/mmm", "share_of_atoms": 0.333, "formation_energy_eV_per_atom": -2.949, "structure_is_from": "our own calculations"}, {"formula": "UO3", "space_group": "I4/mmm", "share_of_atoms": 0.089, "formation_energy_eV_per_atom": -3.351, "structure_is_from": "our own calculations"}], "energy_above_that_mixture_meV_per_atom": -33}, "structure": {"cell": {"a": 14.134, "b": 5.755, "c": 5.052, "beta": 108.09}, "sites": [["Cu", "4e", 0.25, 0.25, 0], ["U", "2c", 0, 0, 0.5], ["P", "4i", 0.3515, 0, 0.5856], ["O", "4i", 0.0958, 0, 0.8352], ["O", "4i", 0.2804, 0, 0.2792], ["O", "4i", 0.2862, 0, 0.783], ["O", "8j", 0.0859, 0.281, 0.3627]], "relaxed_in": "r²SCAN+U (U = 3 eV on Cu)", "before_relaxation": {"source": "a calculated one from the Materials Project", "space_group": "C2/m", "cell": {"a": 14.295, "b": 5.826, "c": 5.09, "beta": 106.36}, "sites": [["Cu", "4e", 0.25, 0.25, 0], ["U", "2c", 0, 0, 0.5], ["P", "4i", 0.3504, 0, 0.5783], ["O", "4i", 0.09, 0, 0.8366], ["O", "4i", 0.281, 0, 0.2758], ["O", "4i", 0.2837, 0, 0.7776], ["O", "8j", 0.0884, 0.2816, 0.3727]]}}, "notes_on_the_results": {"notes": ["The formation energy is relative to Cu's fitted energy, α-U, black P (measured enthalpies usually start from red P or else from white P, which lies higher) and O₂'s fitted energy.", "The relaxed crystal is itself among the listed phases, one from the Materials Project, and the Materials Project or the COD lists a sample in its space group.", "Occupations of the d shells' natural orbitals, out of 1 for each spin, with U = 3 eV on Cu: Cu, majority 1.00 × 3, 0.99 × 2 and minority 1.00 × 3, 0.99, 0.28.", "The electrons with a U may settle in several states, and this is the lowest that a search found in this cell."]}, "run_times": {"relaxation_and_ground_state": ["r²SCAN+U single point, 9 runs (15 atoms): from 11 s (48 k-points, light settings) to 31 s (48 k-points, spin-polarised) on 4 vCPUs (AMD EPYC), summing to 3.6 min.", "r²SCAN+U single point, 14 runs (spin-polarised): from 11 s (30 atoms, 30 k-points, light settings) to 1.8 min (30 atoms, 128 k-points) on 16 vCPUs (AMD EPYC), summing to 7.0 min.", "r²SCAN+U search for the lowest filling of the orbitals, 2 runs (spin-polarised, light settings): 20 s (15 atoms, 15 k-points) and 40 s (30 atoms, 8 k-points) on 4 vCPUs (AMD EPYC).", "r²SCAN+U relaxation (15 atoms, 48 k-points, spin-polarised, 8 steps): 73 s on 16 vCPUs (AMD EPYC).", "r²SCAN+U single point with band energies, 4 runs (30 atoms, spin-polarised): from 60 s (3×3×3 k-mesh, bands at 16 k-points) to 4.5 min (128 k-points, bands at 125 k-points) on 16 vCPUs (AMD EPYC), summing to 12 min.", "r²SCAN+U+SOC single point with band energies, 2 runs (30 atoms, 3×3×3 k-mesh): 7.5 min (bands at 16 k-points) and 1.9 h (with a search for the band edges over many further k-points) on 16 vCPUs (AMD EPYC).", "Together these used 39 vCPU-hours."]}}